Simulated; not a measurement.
{"series": "Capture at the levels of C_Al–Y_Al in α-Al₂O₃", "what_changes": "the charge", "about": "These values are gathered from the members' own records, and the series may have further members that aren't given here. A pair of members is compared in the methods that have both. The methods disagree on it if two put it in opposite orders, each by more than any stated margin, and it's otherwise too close to tell if one is within that margin. Signs are counted likewise. A percentage is null where the mean size is within the margin. Agreement between methods doesn't show that they're right.", "quantities": [{"quantity": "the level above the valence band, in eV", "methods_and_checks": ["DFT, in supercells of 120 to 224 sites, with the screened hybrid HSE06, r²SCAN with 1/ε∞ of exact exchange (DD-r²SCAN), the middle-range hybrid HISS and plain r²SCAN. Each has its own band edges and its own curves, along the line between the two charges' minima. A small v is a vacancy. HSE06's levels passed their lab check, missing 55 measured ones, mostly in Si, Ge and GaN, by 0.13 eV on average (10% of the gap), while HISS's and r²SCAN's failed it. HSE06's differences within a host missed by 0.14 eV, nearly their own mean size, its only three in oxides were about 0.4 eV too shallow, and no gate oxide or silicon nitride was checked."], "members": [{"member": "(+3/+2)", "note": "Its own record has further notes. It's outside the gap in r²SCAN. The search for starts, in HSE06 or r²SCAN, met a state well under its own lowest C_Al–Y_Al(+3), at this charge or another, in which the host had rearranged further or another defect had formed. That state wasn't taken as a start.", "HSE06": 0.2, "HISS": 0.72, "r²SCAN": -0.46}, {"member": "(+2/+1)", "DD-r²SCAN": 1.81, "HISS": 1.26}, {"member": "(+1/0)", "note": "Its own record has further notes. In C_Al–Y_Al(0), C has left its site.", "HSE06": 4.69, "DD-r²SCAN": 5.65, "HISS": 5.29, "r²SCAN": 3.78}, {"member": "(0/-1)", "note": "Its own record has further notes. In C_Al–Y_Al(0), C has left its site. In C_Al–Y_Al(-1), C has left its site.", "HSE06": 4.88, "DD-r²SCAN": 6.11, "HISS": 5.63, "r²SCAN": 4.11}]}, {"quantity": "the mean of the two charges' relaxation energies, in eV", "methods_and_checks": ["DFT, in supercells of 120 to 224 sites, with the screened hybrid HSE06, r²SCAN with 1/ε∞ of exact exchange (DD-r²SCAN), the middle-range hybrid HISS and plain r²SCAN. Each has its own band edges and its own curves, along the line between the two charges' minima. A small v is a vacancy. These missed their lab check: 20 in HSE06, mostly in GaN, were too large by 0.17 eV on average (53% of their mean), as an offset and not a factor, though changes within a host were good to 28%."], "members": [{"member": "(+3/+2)", "note": "Its own record has further notes. HSE06's and r²SCAN's rest on an extended curve.", "HSE06": 1.37, "DD-r²SCAN": 1.65, "HISS": 1.65, "r²SCAN": 0.93}, {"member": "(+2/+1)", "HISS": 1.6, "r²SCAN": 0.96}, {"member": "(+1/0)", "note": "Its own record has further notes. In C_Al–Y_Al(0), C has left its site.", "HSE06": 2.09, "DD-r²SCAN": 2.24, "HISS": 2.2, "r²SCAN": 2.03}, {"member": "(0/-1)", "note": "Its own record has further notes. In C_Al–Y_Al(0), C has left its site. In C_Al–Y_Al(-1), C has left its site.", "HSE06": 2.62, "DD-r²SCAN": 2.82, "HISS": 2.81, "r²SCAN": 2.59}]}, {"quantity": "the classical barrier to capturing an electron, in eV, where the level is in the gap and the curves give one under 2.5", "methods_and_checks": ["DFT, in supercells of 120 to 224 sites, with the screened hybrid HSE06, r²SCAN with 1/ε∞ of exact exchange (DD-r²SCAN), the middle-range hybrid HISS and plain r²SCAN. Each has its own band edges and its own curves, along the line between the two charges' minima. A small v is a vacancy. These missed their lab check: half of 16 in HSE06 were 0.12 to 2.3 eV where the measured activation energy is under 0.09, so a high one doesn't show that the real capture is slow."], "members": [{"member": "(+3/+2)", "note": "Its own record has further notes. HSE06's is over 2.5."}, {"member": "(+2/+1)", "note": "HSE06's is over 2.5."}, {"member": "(+1/0)", "note": "Its own record has further notes. In C_Al–Y_Al(0), C has left its site."}, {"member": "(0/-1)", "note": "Its own record has further notes. In C_Al–Y_Al(0), C has left its site. In C_Al–Y_Al(-1), C has left its site.", "HSE06": 0.05, "r²SCAN": 0.02}]}, {"quantity": "the classical barrier to capturing a hole, in eV, where the level is in the gap and the curves give one under 2.5", "methods_and_checks": ["DFT, in supercells of 120 to 224 sites, with the screened hybrid HSE06, r²SCAN with 1/ε∞ of exact exchange (DD-r²SCAN), the middle-range hybrid HISS and plain r²SCAN. Each has its own band edges and its own curves, along the line between the two charges' minima. A small v is a vacancy. These missed their lab check: half of 16 in HSE06 were 0.12 to 2.3 eV where the measured activation energy is under 0.09, so a high one doesn't show that the real capture is slow."], "members": [{"member": "(+3/+2)", "note": "Its own record has further notes.", "DD-r²SCAN": 0.02}, {"member": "(+2/+1)", "note": "DD-r²SCAN's and HISS's rest on an extended curve.", "HSE06": 0.04, "DD-r²SCAN": 0.0, "HISS": 0.02}, {"member": "(+1/0)", "note": "Its own record has further notes. In C_Al–Y_Al(0), C has left its site."}, {"member": "(0/-1)", "note": "Its own record has further notes. In C_Al–Y_Al(0), C has left its site. In C_Al–Y_Al(-1), C has left its site. r²SCAN's rests on an extended curve."}]}]}